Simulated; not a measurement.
{"formula": "CaPbO3", "space_group": "Pnma", "property": "spin–orbit splittings at the band edges", "method": {"name": "r²SCAN with spin–orbit coupling", "program": "dft", "known_error": "In our tests on 11 semiconductors with no atom heavier than tellurium, r²SCAN's split-off energies were typically 5% under the measured ones (in Carrier and Wei, arXiv:cond-mat/0403409), while its gaps are usually too narrow, and its spin splittings have had only one test against measurement (Sakano et al., arXiv:1205.3005)."}, "notes": ["The bands, and so the gap, were made self-consistent with spin–orbit coupling, with no atom moved.", "The crystal has an inversion, which with time reversal keeps every level twofold, so no band's spins are split.", "The remaining notes are on the crystal's structure and ground state.", "A real form can lie above another if it is made at high pressure or temperature. DFT can also misrank two forms, as r²SCAN puts rutile above anatase, and hcp Co above bcc.", "The gap in r²SCAN is typically 20 to 30% too narrow, by our tests."], "structure": {"cell": {"a": 5.91, "b": 8.172, "c": 5.664}, "sites": [["Ca", "4c", 0.0607, 0.25, 0.4819], ["Pb", "4a", 0, 0, 0], ["O", "4c", 0.4406, 0.25, 0.6267], ["O", "8d", 0.1953, 0.5666, 0.6904]], "relaxed_in": "r²SCAN", "starting_structure": "a calculated one from the Materials Project"}, "values": {"r²SCAN_gap_without_the_coupling_eV": 1.22, "r²SCAN_gap_with_the_coupling_eV": 1.21, "valence_top_at": "Γ", "conduction_bottom_at": "Γ", "valence_spin_splitting_meV": 0, "valence_spin_splitting_coefficient_α_eV_Å": 0, "conduction_spin_splitting_meV": 0, "conduction_spin_splitting_coefficient_α_eV_Å": 0}, "ground_state": {"method": "r²SCAN", "program": "dft", "energy_above_hull_meV_per_atom": 17, "magnetic_order": "none"}, "notes_on_the_results": {"notes": ["Without the coupling, neither edge is a threefold level that lies clear of the other bands, so no split-off energy is given.", "The remaining notes are on the crystal's structure and ground state.", "The crystal lies 17 meV per atom above another structure of this formula, one from OQMD in space group R-3."]}, "run_times": {"this_property": ["r²SCAN+SOC single point with band energies (20 atoms, 36 k-points, with a search for the band edges over many further k-points): 16 s on 16 vCPUs (AMD EPYC)."]}}